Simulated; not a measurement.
{"formula": "ZrSiO4", "space_group": "I4_1/amd", "property": "a dopant's or impurity's charge states, levels and formation energy", "of": {"defect": "Mo on Zr's site"}, "series": ["Guests on Zr's site in ZrSiO4 (I4_1/amd)", "Mo on Zr's site in different crystals"], "results": {"r²SCAN": {"method": {"name": "r²SCAN supercell at one k-point, searched from several starting structures in PBEsol, corrected for its size, and set against HSE06's band edges, with the energies of the states that are stable or nearly so from a larger supercell of 252 atoms", "program": "VASP 6.6.1 for the supercells and the alignment of the band edges, and our DFT code for the host's permittivities, gap in HSE06 and competing phases, with our own scripts for the search, the relaxations and the size correction", "known_error": "As it's run here, against 33 measured levels of 4d and 5d metals on a site (21 in Si or Ge), this method was 0.18 eV off on average, or 14% of the gap (35% at worst), and mostly too high, where guessing mid-gap is 26% off. Any that it didn't find in the gap (5) count as at its edge. That passed our mark. The tests of the method as it's run here weren't blind: the calculation, and our rules for which values count, were refined after results on those cases had been seen, though nothing was fitted to them. Formation energies were checked only for 8 interstitial 3d metals in Si, and were 0.43 eV (16%) from measured ones on average, and mostly too low.", "formation_energies": "They are VASP's, all lowered by 0.08 eV, which is our DFT code's difference from it on single points at a charge of 0, each with its own elements. That is because VASP's PAW files here are lighter."}, "values": {"host_band_gap_in_HSE06_eV": 6.45, "stable_charges": [2, 1, 0, -1], "further_charges_may_be_stable": true, "transition_levels": [{"charges": "+2/+1", "above_valence_band_eV": 1.97, "below_conduction_band_eV": 4.48}, {"charges": "+1/0", "above_valence_band_eV": 3.14, "below_conduction_band_eV": 3.31}, {"charges": "0/-1", "above_valence_band_eV": 4.38, "below_conduction_band_eV": 2.06}], "formation_energy_with_fermi_level_at_valence_band_top_eV": {"+2": -3.36, "+1": -1.39, "0": 1.74, "-1": 6.13}, "formation_energy_with_fermi_level_in_mid_gap_eV": 1.74, "growth_for_these_energies": {"favours_the_defect": "most", "chemical_potentials_from_elements_at_0_K_eV": {"Mo": -2.09, "Zr": -7.24}, "in_equilibrium_with": ["solid MoO₂ from the Materials Project", "solid SiO₂ from the Materials Project"]}, "unpaired_electrons": {"+2": 0, "+1": 1, "0": 2, "-1": 3}, "capture_of_a_carrier": {"charge_before": 1, "captures": "electron", "zero_phonon_line_eV": 3.31, "relaxation_energy_eV": 1.45, "mean_phonon_energy_meV": 64, "huang_rhys_factor": 22.5, "classical_barrier_to_nonradiative_capture_eV": 0.6, "emission_peak_if_radiative_eV": 1.86, "emission_width_at_300_K_eV": 0.78}}, "bader_charges": {"method": "Bader's partition of r²SCAN's density in our DFT code, on VASP's structures and spins, in units of e. They are usually much smaller than formal charges.", "by_the_cell's_charge": {"+2": {"guest": 2.92, "atom_that_it_replaces": 2.77, "nearest_neighbours": [{"element": "O", "count": 8, "mean_charge": -1.38, "in_the_perfect_crystal": -1.52}]}, "+1": {"guest": 2.7, "atom_that_it_replaces": 2.77, "nearest_neighbours": [{"element": "O", "count": 8, "mean_charge": -1.43, "in_the_perfect_crystal": -1.52}]}, "0": {"guest": 2.42, "atom_that_it_replaces": 2.77, "nearest_neighbours": [{"element": "O", "count": 7, "mean_charge": -1.47, "in_the_perfect_crystal": -1.52}]}, "−1": {"guest": 2.03, "atom_that_it_replaces": 2.77, "nearest_neighbours": [{"element": "O", "count": 6, "mean_charge": -1.51, "in_the_perfect_crystal": -1.52}]}, "−2": {"guest": 1.59, "atom_that_it_replaces": 2.77, "nearest_neighbours": [{"element": "O", "count": 8, "mean_charge": -1.54, "in_the_perfect_crystal": -1.52}]}}}, "second_code": {"method": "Our DFT code repeated the stable states in r²SCAN as single points on VASP's structures and spins, with its own PAW files and its own energies of the elements. It then searched each for a lower electronic state, with the spin free and the atoms held. The structures, the band edges, any change in a larger supercell and any hydrogen-like estimate are taken from the first calculation, so those aren't checked.", "levels_above_valence_band": {"(+2/+1)": {"VASP_eV": 1.97, "dft_eV": 1.97, "difference_as_percent_of_the_gap": -0.1}, "(+1/0)": {"VASP_eV": 3.14, "dft_eV": 3.14, "difference_as_percent_of_the_gap": 0.0}, "(0/−1)": {"VASP_eV": 4.38, "dft_eV": 4.37, "difference_as_percent_of_the_gap": -0.2}}, "formation_energy_from_the_elements_in_mid_gap": {"VASP_eV": 6.97, "dft_eV": 6.89, "difference_as_percent": -1.1}, "search_by_charge": {"+2": "It found no state more than 0.05 eV lower.", "+1": "It found no state more than 0.05 eV lower.", "0": "It found no state more than 0.05 eV lower.", "−1": "It found no state more than 0.05 eV lower.", "−2": "It found no state more than 0.05 eV lower."}}, "g0w0": {"method": "Our DFT code ran G₀W₀ from r²SCAN, without spin–orbit coupling, on the host's own cell, with a k-mesh of 3×3×3, and on the defect's closed shells, with the supercell's 96 sites and one k-point. A closed shell's quasiparticle gives the level with the atoms held, and our own code corrects that for the cell's size, taking its charge as a point. VASP's energy of the relaxation that follows is added where an electron leaves, and subtracted where one arrives. A level that takes several electrons at once is the mean of its steps. These levels weren't converged in the cell's size or checked against measurements, and a d or f level can depend strongly on the functional from which G₀W₀ starts.", "host's_gap_eV": 7.19, "levels": {"(+2/+1)": {"r²SCAN's_level_as_percent_of_HSE06's_gap": 31, "G₀W₀'s_level_above_its_valence_band_eV": 2.01, "as_percent_of_its_gap": 28, "steps": [{"from_charge": 2, "to_charge": 1, "G₀W₀'s_level_with_the_atoms_held_eV": 2.84, "r²SCAN's_relaxation_energy_eV": 0.78, "change_in_a_larger_supercell_eV": -0.05}]}}}}, "HSE06": {"method": {"name": "HSE06 supercell at one k-point, with the atoms relaxed from where r²SCAN left them after a search in PBEsol, and corrected for its size, with r²SCAN's changes of energy in a larger supercell of 252 atoms", "program": "Our DFT code, after the semilocal runs in VASP 6.6.1, with our own scripts for the search, the relaxations and the size correction", "known_error": "As it's run here, against 33 measured levels of 4d and 5d metals on a site (21 in Si or Ge), this method was 0.12 eV off on average, or 10% of the gap (32% at worst), and mostly too high, where guessing mid-gap is 26% off. Any that it didn't find in the gap (6) count as at its edge. That passed our mark. The tests of the method as it's run here weren't blind: the calculation, and our rules for which values count, were refined after results on those cases had been seen, though nothing was fitted to them."}, "values": {"host_band_gap_eV": 6.46, "stable_charges": null, "transition_levels": [{"charges": "+2/+1", "above_valence_band_eV": 1.6, "below_conduction_band_eV": 4.86}, {"charges": "+1/0", "above_valence_band_eV": 2.91, "below_conduction_band_eV": 3.54}, {"charges": "0/-1", "above_valence_band_eV": 4.22, "below_conduction_band_eV": 2.24}, {"charges": "-1/-2", "above_valence_band_eV": null, "below_conduction_band_eV": null}], "capture_of_a_carrier": {"charge_before": 1, "captures": "electron", "zero_phonon_line_eV": 3.54, "relaxation_energy_eV": 1.62, "mean_phonon_energy_meV": 64, "huang_rhys_factor": 25.2, "classical_barrier_to_nonradiative_capture_eV": 0.57, "emission_peak_if_radiative_eV": 1.92, "emission_width_at_300_K_eV": 0.83}}}, "DD-RSH-CAM": {"method": {"name": "DD-RSH-CAM supercell at one k-point, with the atoms relaxed from where r²SCAN left them after a search in PBEsol, and corrected for its size, with r²SCAN's changes of energy in a larger supercell of 252 atoms", "program": "Our DFT code, after the semilocal runs in VASP 6.6.1, with our own scripts for the search, the relaxations and the size correction", "known_error": "As it's run here, against 31 measured levels of 4d and 5d metals on a site (21 in Si or Ge), this method was 0.17 eV off on average, or 13% of the gap (32% at worst), and mostly too high, where guessing mid-gap is 25% off. Any that it didn't find in the gap (6) count as at its edge. That passed our mark. It gave no value for 2 more. The tests of the method as it's run here weren't blind: the calculation, and our rules for which values count, were refined after results on those cases had been seen, though nothing was fitted to them."}, "values": {"host_band_gap_eV": 8.0, "stable_charges": null, "transition_levels": [{"charges": "+2/+1", "above_valence_band_eV": 2.11, "below_conduction_band_eV": 5.88}, {"charges": "+1/0", "above_valence_band_eV": 3.47, "below_conduction_band_eV": 4.53}, {"charges": "0/-1", "above_valence_band_eV": 4.85, "below_conduction_band_eV": 3.15}, {"charges": "-1/-2", "above_valence_band_eV": null, "below_conduction_band_eV": null}], "capture_of_a_carrier": {"charge_before": 1, "captures": "electron", "zero_phonon_line_eV": 4.53, "relaxation_energy_eV": 1.77, "mean_phonon_energy_meV": 67, "huang_rhys_factor": 26.5, "classical_barrier_to_nonradiative_capture_eV": 1.08, "emission_peak_if_radiative_eV": 2.76, "emission_width_at_300_K_eV": 0.87}}}}, "agreement": "This defect has no settled list of stable charges in HSE06 or DD-RSH-CAM, so the functionals aren't compared on those, or on whether it has donor or acceptor levels. Of the levels that can be compared, (0/−1) differs most: r²SCAN, HSE06 and DD-RSH-CAM put it 68%, 65% and 61% of the way up their gaps, and differ by 7% of the gap. Levels that aren't settled in HSE06 and DD-RSH-CAM are left out of this comparison, and may differ more. These results aren't independent: the hybrids start from r²SCAN's structures and spins, or from each other's, and try no other charge, and r²SCAN takes HSE06's band edges.", "formation_energy_from_the_elements_in_mid_gap": {"about": "The guest comes from its element at 0 K, and any atom that it replaces returns to its own, so no compound limits their chemical potentials. The Fermi level is in the middle of HSE06's gap, and each method has its own lowest charge there. The elements have r²SCAN's structures and magnetic orders in each method, but for weak moments and moves worth under 0.05 eV, and any change that r²SCAN found in a larger supercell is added in each. Unless it's noted otherwise, the r²SCAN and rev-vdW-DF2 values are VASP's, shifted by our DFT code's difference from it on single points in r²SCAN. The HSE06 value comes from the same code and supercells as its levels, with no dispersion forces. The rev-vdW-DF2 value comes from single points in VASP on r²SCAN's structures and spins, at each charge within 0.5 eV of the lowest in r²SCAN. HSE06's and rev-vdW-DF2's formation energies haven't been checked against measurements. The charge in mid-gap is 0 in r²SCAN, +1 in rev-vdW-DF2.", "r²SCAN": {"program": "VASP, shifted towards our DFT code", "charge": 0, "energy_eV": 6.89}, "HSE06": {"no_value": "It isn't settled in this method."}, "rev-vdW-DF2": {"program": "VASP, shifted towards our DFT code", "charge": 1, "energy_eV": 6.71}, "agreement": {"on_the_sign": "they agree", "spread_eV": 0.18, "spread_as_percent_of_the_mean_size": 3}}, "explaining_quantities": {"about": "These are for the first supercell, and the charges that came out stable, except those whose energy is only an estimate. Each functional relaxes from the last one's structure, and stops once it's predicted to gain under 8 meV more (16 in r²SCAN, after its first step), so distances may be a few hundredths of an Å off its own minimum, or still the last one's. One k-point can split bonds that should be equal, by as much as 6% for a soft centre in a narrow gap, and so a splitting of that size doesn't show a real distortion. A guest's move off its site may be false too. Orbitals are Kohn–Sham ones at the supercell's one k-point, which misses the band edges, and count from that functional's own valence-band top with no correction for the cell's charge, so they aren't transition levels. The nearest atoms needn't all be bonded.", "host_band_edges_on_r²SCAN's_structure_with_the_mean_potentials_aligned": {"r²SCAN": {"valence_band_top_eV": 0.0, "conduction_band_bottom_eV": 5.23}, "HSE06": {"valence_band_top_eV": -0.82, "conduction_band_bottom_eV": 5.63}}, "host_static_permittivity_in_r²SCAN_principal_values": [11.9, 12.6, 12.6], "r²SCAN": {"moments_and_shares": "within VASP's atomic spheres", "nearest_atoms_of_the_replaced_atom_Å": {"O": [2.13, 2.13, 2.13, 2.13, 2.28, 2.28, 2.28, 2.28]}, "by_charge": {"+2": {"nearest_atoms_Å": {"O": [1.99, 1.99, 1.99, 1.99, 2.15, 2.15, 2.16, 2.16]}, "guest_off_its_site_Å": 0.01, "largest_move_of_a_host_atom_Å": 0.15, "the_cell's_moment_μB": 0, "highest_filled_orbital": {"eV": -0.04, "percent_on_the_guest": 0}, "lowest_empty_orbital": {"eV": 1.76, "percent_on_the_guest": 72}}, "+1": {"no_atom_moved_in_this_functional": true, "nearest_atoms_Å": {"O": [2.06, 2.07, 2.07, 2.07, 2.15, 2.15, 2.15, 2.15]}, "guest_off_its_site_Å": 0.0, "largest_move_of_a_host_atom_Å": 0.13, "the_cell's_moment_μB": 1, "moment_on_the_guest_μB": 0.87, "highest_filled_orbital": {"eV": 1.48, "percent_on_the_guest": 71}, "lowest_empty_orbital": {"eV": 3.17, "percent_on_the_guest": 70}}, "0": {"no_atom_moved_in_this_functional": true, "nearest_atoms_Å": {"O": [2.04, 2.09, 2.1, 2.13, 2.13, 2.15, 2.18, 2.73]}, "guest_off_its_site_Å": 0.18, "largest_move_of_a_host_atom_Å": 0.28, "the_cell's_moment_μB": 2, "moment_on_the_guest_μB": 1.73, "highest_filled_orbital": {"eV": 2.03, "percent_on_the_guest": 76}, "lowest_empty_orbital": {"eV": 4.1, "percent_on_the_guest": 72}}, "-1": {"nearest_atoms_Å": {"O": [2.11, 2.11, 2.13, 2.13, 2.2, 2.2, 2.73, 2.73]}, "guest_off_its_site_Å": 0.31, "largest_move_of_a_host_atom_Å": 0.19, "the_cell's_moment_μB": 3, "moment_on_the_guest_μB": 2.58, "highest_filled_orbital": {"eV": 3.17, "percent_on_the_guest": 80}, "lowest_empty_orbital": {"eV": 5.24, "percent_on_the_guest": 6}}, "-2": {"is_settled": false, "nearest_atoms_Å": {"O": [2.17, 2.18, 2.19, 2.19, 2.51, 2.51, 2.54, 2.57]}, "guest_off_its_site_Å": 0.02, "largest_move_of_a_host_atom_Å": 0.27, "the_cell's_moment_μB": 4, "moment_on_the_guest_μB": 3.34, "highest_filled_orbital": {"eV": 4.81, "percent_on_the_guest": 80}, "lowest_empty_orbital": {"eV": 5.25, "percent_on_the_guest": 1}}}}, "HSE06": {"moments_and_shares": "Hirshfeld's and Voronoi's, in our DFT code", "nearest_atoms_of_the_replaced_atom_Å": {"O": [2.14, 2.14, 2.14, 2.14, 2.27, 2.27, 2.27, 2.27]}, "by_charge": {"+2": {"is_settled": false, "nearest_atoms_Å": {"O": [1.97, 1.98, 1.98, 1.98, 2.13, 2.13, 2.14, 2.14]}, "guest_off_its_site_Å": 0.0, "largest_move_of_a_host_atom_Å": 0.17, "the_cell's_moment_μB": 0, "highest_filled_orbital": {"eV": -0.03, "percent_on_the_guest": 0}, "lowest_empty_orbital": {"eV": 2.92, "percent_on_the_guest": 59}}, "+1": {"is_settled": false, "nearest_atoms_Å": {"O": [2.06, 2.07, 2.07, 2.07, 2.13, 2.14, 2.14, 2.14]}, "guest_off_its_site_Å": 0.0, "largest_move_of_a_host_atom_Å": 0.14, "the_cell's_moment_μB": 1, "moment_on_the_guest_μB": 0.83, "highest_filled_orbital": {"eV": 1.3, "percent_on_the_guest": 54}, "lowest_empty_orbital": {"eV": 4.55, "percent_on_the_guest": 58}}, "0": {"is_settled": false, "nearest_atoms_Å": {"O": [2.04, 2.11, 2.11, 2.11, 2.11, 2.17, 2.19, 2.74]}, "guest_off_its_site_Å": 0.2, "largest_move_of_a_host_atom_Å": 0.28, "the_cell's_moment_μB": 2, "moment_on_the_guest_μB": 1.66, "highest_filled_orbital": {"eV": 1.81, "percent_on_the_guest": 60}, "lowest_empty_orbital": {"eV": 5.42, "percent_on_the_guest": 61}}, "-1": {"is_settled": false, "nearest_atoms_Å": {"O": [2.1, 2.1, 2.11, 2.11, 2.22, 2.22, 2.75], "Si": [2.73]}, "guest_off_its_site_Å": 0.34, "largest_move_of_a_host_atom_Å": 0.19, "the_cell's_moment_μB": 3, "moment_on_the_guest_μB": 2.47, "highest_filled_orbital": {"eV": 3.1, "percent_on_the_guest": 69}, "lowest_empty_orbital": {"eV": 6.46, "percent_on_the_guest": 4}}, "-2": {"is_settled": false, "nearest_atoms_Å": {"O": [2.19, 2.19, 2.2, 2.2, 2.54, 2.54, 2.55, 2.56]}, "guest_off_its_site_Å": 0.01, "largest_move_of_a_host_atom_Å": 0.28, "the_cell's_moment_μB": 4, "moment_on_the_guest_μB": 3.28, "highest_filled_orbital": {"eV": 4.81, "percent_on_the_guest": 70}, "lowest_empty_orbital": {"eV": 6.46, "percent_on_the_guest": 0}}}}, "DD-RSH-CAM": {"moments_and_shares": "Hirshfeld's and Voronoi's, in our DFT code", "nearest_atoms_of_the_replaced_atom_Å": {"O": [2.14, 2.14, 2.14, 2.14, 2.27, 2.27, 2.27, 2.27]}, "by_charge": {"+2": {"is_settled": false, "nearest_atoms_Å": {"O": [1.98, 1.98, 1.98, 1.98, 2.14, 2.13, 2.14, 2.14]}, "guest_off_its_site_Å": 0.0, "largest_move_of_a_host_atom_Å": 0.18, "the_cell's_moment_μB": 0, "highest_filled_orbital": {"eV": -0.03, "percent_on_the_guest": 0}, "lowest_empty_orbital": {"eV": 4.21, "percent_on_the_guest": 61}}, "+1": {"is_settled": false, "nearest_atoms_Å": {"O": [2.07, 2.07, 2.07, 2.07, 2.12, 2.12, 2.12, 2.13]}, "guest_off_its_site_Å": 0.0, "largest_move_of_a_host_atom_Å": 0.14, "the_cell's_moment_μB": 1, "moment_on_the_guest_μB": 0.87, "highest_filled_orbital": {"eV": 1.0, "percent_on_the_guest": 50}, "lowest_empty_orbital": {"eV": 6.03, "percent_on_the_guest": 58}}, "0": {"is_settled": false, "nearest_atoms_Å": {"O": [2.04, 2.1, 2.11, 2.11, 2.11, 2.17, 2.18, 2.74]}, "guest_off_its_site_Å": 0.19, "largest_move_of_a_host_atom_Å": 0.29, "the_cell's_moment_μB": 2, "moment_on_the_guest_μB": 1.7, "highest_filled_orbital": {"eV": 1.53, "percent_on_the_guest": 58}, "lowest_empty_orbital": {"eV": 7.0, "percent_on_the_guest": 61}}, "-1": {"is_settled": false, "nearest_atoms_Å": {"O": [2.09, 2.09, 2.12, 2.12, 2.25, 2.25, 2.76], "Si": [2.73]}, "guest_off_its_site_Å": 0.35, "largest_move_of_a_host_atom_Å": 0.19, "the_cell's_moment_μB": 3, "moment_on_the_guest_μB": 2.52, "highest_filled_orbital": {"eV": 2.85, "percent_on_the_guest": 69}, "lowest_empty_orbital": {"eV": 7.99, "percent_on_the_guest": 2}}, "-2": {"is_settled": false, "nearest_atoms_Å": {"O": [2.2, 2.2, 2.21, 2.21, 2.53, 2.53, 2.54, 2.55]}, "guest_off_its_site_Å": 0.01, "largest_move_of_a_host_atom_Å": 0.27, "the_cell's_moment_μB": 4, "moment_on_the_guest_μB": 3.34, "highest_filled_orbital": {"eV": 4.98, "percent_on_the_guest": 72}, "lowest_empty_orbital": {"eV": 7.97, "percent_on_the_guest": 0}}}}}, "structure": {"host": {"relaxed_in": "r²SCAN", "relaxed_by": "our DFT code", "origin_choice": 2, "cell": {"a": 6.623, "c": 5.988}, "sites": [["Zr", "4a", 0, 0.75, 0.125], ["Si", "4b", 0, 0.25, 0.375], ["O", "16h", 0, 0.066, 0.1958]], "starting_structure": "a measured one from the Crystallography Open Database"}, "defect_in_r²SCAN": {"supercell_vectors_Å": [[6.623, -6.623, 5.988], [6.623, 6.623, 5.988], [-6.623, -6.623, 5.988]], "the_16_nearest_atoms_from_the_guest_by_charge_Å": {"+2": [["O", 0.0, 1.94, 0.44], ["O", 0.0, -1.94, 0.44], ["O", -1.94, 0.0, -0.45], ["O", 1.94, 0.0, -0.45], ["O", 1.17, 0.0, 1.81], ["O", -1.17, 0.0, 1.81], ["O", 0.0, 1.17, -1.81], ["O", 0.0, -1.17, -1.81], ["Si", 0.0, 0.0, 2.96], ["Si", 0.0, 0.0, -2.97], ["Si", 0.0, 3.24, 1.5], ["Si", 0.0, -3.24, 1.49], ["Si", -3.24, 0.0, -1.5], ["Si", 3.25, 0.0, -1.5], ["Zr", -3.35, 0.0, 1.52], ["Zr", 3.35, 0.0, 1.52]], "+1": [["O", 0.0, 2.02, 0.45], ["O", 0.0, -2.02, 0.43], ["O", 2.02, 0.0, -0.44], ["O", -2.02, 0.0, -0.44], ["O", 1.17, 0.0, 1.8], ["O", 0.0, 1.17, -1.81], ["O", -1.17, -0.01, 1.8], ["O", 0.0, -1.17, -1.81], ["Si", 0.0, 0.0, 2.96], ["Si", 0.0, 0.0, -2.97], ["Si", 0.0, 3.27, 1.49], ["Si", 0.0, -3.27, 1.49], ["Si", 3.27, 0.0, -1.5], ["Si", -3.27, 0.0, -1.5], ["Zr", 3.33, 0.0, 1.49], ["Zr", -3.33, 0.0, 1.49]], "0": [["O", 0.0, 2.02, 0.28], ["O", -2.02, -0.11, -0.54], ["O", 2.02, -0.1, -0.54], ["O", -1.19, -0.09, 1.76], ["O", 1.19, -0.11, 1.76], ["O", 0.0, -2.14, 0.23], ["O", 0.0, 0.99, -1.94], ["O", 0.01, -1.5, -2.28], ["Si", 0.0, -0.1, 2.88], ["Si", 0.0, -0.15, -3.12], ["Si", 0.0, 3.24, 1.37], ["Zr", 0.0, 3.19, -1.63], ["Zr", -3.32, -0.11, 1.36], ["Zr", 3.32, -0.11, 1.36], ["Si", 0.0, -3.35, 1.33], ["Si", -3.25, -0.11, -1.62]], "-1": [["O", 0.0, -2.11, 0.11], ["O", 0.0, 2.11, 0.1], ["O", -1.25, 0.0, 1.72], ["O", 1.25, 0.0, 1.72], ["O", -2.08, 0.0, -0.72], ["O", 2.08, 0.0, -0.72], ["O", 0.0, -1.31, -2.39], ["O", 0.0, 1.31, -2.4], ["Si", 0.0, 0.0, 2.76], ["Si", 0.0, 0.0, -3.3], ["Zr", 3.32, 0.0, 1.17], ["Zr", -3.32, 0.0, 1.17], ["Si", 0.0, 3.31, 1.19], ["Si", 0.0, -3.32, 1.18], ["Zr", 0.0, -3.26, -1.82], ["Zr", 0.0, 3.26, -1.82]], "-2, not settled": [["O", 0.0, 2.14, 0.33], ["O", 0.0, -2.15, 0.33], ["O", 2.16, 0.0, -0.37], ["O", -2.16, 0.0, -0.37], ["O", 1.34, -0.01, 2.13], ["O", -1.34, -0.01, 2.13], ["O", 0.0, 1.32, -2.17], ["O", 0.0, -1.34, -2.18], ["Si", 0.0, 0.0, 3.01], ["Si", 0.0, -0.01, -3.05], ["Si", 0.0, 3.3, 1.46], ["Zr", 3.29, 0.0, 1.49], ["Zr", -3.29, 0.0, 1.49], ["Si", 0.0, -3.31, 1.45], ["Zr", 0.0, 3.27, -1.53], ["Zr", 0.0, -3.29, -1.53]]}}}, "notes": {"on all the methods": ["Charges from +2 to −2 were calculated, in a supercell of 96 atoms whose images lie 11.1 Å apart. There, at one mean-value k-point, away from Γ, VASP relaxed 56 defect structures with PBEsol, and then, with r²SCAN, the best at each charge that the defect held. A relaxation stops, often at its first step in the second functional, once it is predicted to gain under 4 meV more in the first or 8 meV in the second (16 after its first step), and that gain is counted. One that runs out of steps may have up to 50 meV left. The size correction (after Kumagai and Oba) uses a static permittivity of 11.9 to 12.6 by axis. Of the structures in PBEsol, 24 began from random distortions, at charges of +2, +1, 0 and −1. Where PBEsol left other forms near the best there, the lowest few were relaxed in r²SCAN too. Last, ten in PBEsol began from the best structure of a nearby charge. That stage found no clearly lower state that is counted. Afterwards the best structure was relaxed again in r²SCAN with another net moment: 2 μB at −2 and 4 μB at −2. Such starting structures were picked by the spins that a hybrid or a second code had found in a first pass, by close d orbitals, or by the next charge's new spin. That gave a lower state, in the first supercell by 1.24 eV at −2 (from 0 to 4 μB).", "Only the nearest neighbours are listed, so longer bonds may be left out.", "Every value leaves out spin–orbit coupling, which in r²SCAN hardly changes the host's gap.", "The host was relaxed with its symmetry kept. On a coarser k-mesh that both codes took, VASP's gap with the supercell's PAW files differs from our DFT code's in HSE06 by +0.007 eV (+0.1%), and in DD-RSH-CAM by +0.024 eV (+0.3%).", "DD-RSH-CAM's share of exact exchange comes from the electronic permittivity in r²SCAN, and wasn't made self-consistent. Fitted to the screening in the random-phase approximation on r²SCAN's bands, its inverse range is 1.47 Å⁻¹.", "The search can still miss a lower structure. In 91 settled defects of a random sample, twelve further random starting structures at each charge that they held lowered the least energy at some Fermi level by over 0.1 eV in 11, in r²SCAN's first supercell. The median of those falls was 0.4 eV (17% of the gap), and the largest 1.9 eV. Counting unstable charges too, 27 of 424 states fell by over 0.1 eV. This record's values include no such further random structures.", "To scale any error here, 0.1 eV is 1.6% of this crystal's gap in HSE06. The tests and other runs of ours that the methods' notes cite mostly used earlier builds of the programs."], "on r²SCAN": ["Aligned by the mean electrostatic potential, HSE06's valence-band top lies 0.82 eV below r²SCAN's, and its conduction-band bottom 0.40 eV above r²SCAN's, whose gap is 5.23 eV with the supercell's settings. Unless it is said below, a deep level stays put while those edges move, so its depth changes by that edge's shift.", "With r²SCAN, VASP also relaxed the states that are stable or nearly so in a larger supercell, of 252 atoms whose images lie 14.5 Å apart, and corrected them likewise. That changed their energies by +0.04 eV at +2, −0.01 eV at +1, 0.00 eV at 0 and +0.02 eV at −1. One more state was run in that cell, but at a charge of −2, not every run there finished and came to rest, so its energy is less sure. The results include those changes, while the structures and the relaxation that follows a capture are the first cell's. Any other charge takes the change of the nearest one that was repeated. Counting from the valence-band top, the first cell alone gave (+2/+1) at 2.01 eV; (+1/0) at 3.13 eV; (0/−1) at 4.36 eV; (−1/−2) at 6.13 eV. Not all of that is settled.", "At a charge of +2, it has 8 O at 1.99 to 2.16 Å, where Zr had 8 O at 2.14 to 2.27 Å. At a charge of +1, with one unpaired electron and 85% of the atoms' spin on one Mo, it has 8 O at 2.06 to 2.15 Å, where Zr had 8 O at 2.14 to 2.27 Å. At a charge of 0, with two unpaired electrons and 91% of the atoms' spin on one Mo, it has 7 O at 2.04 to 2.18 Å, where Zr had 8 O at 2.14 to 2.27 Å (of which 1 O is now 2.73 Å away). At a charge of −1, with three unpaired electrons and 92% of the atoms' spin on one Mo, it has 6 O at 2.11 to 2.20 Å, where Zr had 8 O at 2.14 to 2.27 Å (of which 2 O are now 2.73 Å away), and lies 0.3 Å off the site. At a charge of −2, with four unpaired electrons and 91% of the atoms' spin on one Mo, it has 8 O at 2.17 to 2.57 Å, where Zr had 8 O at 2.14 to 2.27 Å.", "At a charge of +1 the defect can capture an electron from the conduction-band bottom, which frees 3.31 eV. The atoms then move, by 2.8 amu^½ Å in mass-weighted distance, and give 1.45 eV to phonons, so the emission peaks at 1.86 eV. Of that relaxation, 0.33 eV is the correction for the cell's size, mostly for the ions' polarisation beyond it. The motion and its forces are only those within the cell. By the forces that set off that motion, the phonons' mean energy is 64 meV, and so the Huang–Rhys factor is 22. That makes the band 0.72 eV wide at half its height in the cold, and 0.78 eV at 300 K. The two states' parabolas cross 0.60 eV up, which is the classical barrier to capture without light. Any error in HSE06's gap passes into these energies. Stiff modes rule the phonons' mean energy, so the Huang–Rhys factor is a lower bound. This isn't the light of a transition within Mo's own d or f shells, which wasn't calculated. The electron is taken from its band's edge, though by this method it first traps itself in this crystal, by 0.57 eV, which would lower the zero-phonon line by as much. In our tests of an earlier version of this method in GaN, emission peaks were 0.15 to 0.9 eV too low, or 4 to 26% of its gap.", "Where Mo has a partly filled d or f shell, its levels are less sure, since r²SCAN misplaces such a shell. The search stops at a charge of −2, though the defect may have room for more electrons. So a level may be missing, and the formation energy too high where the Fermi level is high.", "At a charge of −2 the larger supercell gave no usable energy for its lowest state, so that charge's energy and levels aren't settled. Whether a charge more negative than −1 is stable isn't known, since that turns on an energy that this method can't give.", "These numbers aren't settled, and are only for information. With the Fermi level at the valence-band top, the formation energy came out at 12.25 eV at a charge of −2. Counted from the valence-band top, the runs put the level (−1/−2) at 6.13 eV.", "O₂ is taken as no richer than at 1000 K and 1 bar, and all else is at 0 K. With the Fermi level less than 1.68 eV above the valence-band top, or less than 0.32 eV below the conduction-band bottom, its energy is below zero, so it would form until it had pushed the Fermi level back.", "HSE06 often makes so wide a gap too narrow, by a few tenths of an eV or, in the widest, by over 2 eV, so levels may lie further from one edge or both than is given, and one just inside the true gap may be missed. The edges' error also passes into the formation energies of charged states, and of those with a shallow or localised carrier.", "The chemical potentials rest on energies at 0 K in r²SCAN, by our DFT code, of the elements, the host and any competing phases, each relaxed within its symmetry and searched for lower magnetic states in small cells. Those phases were picked from lists of known and predicted crystals by earlier calculations and learned potentials' estimates, so one may have been missed. Unmeasured cells that seem to be only the host with a little of the guest weren't counted.", "The formation energy depends only on the difference between the two chemical potentials, and other pairs may give the same."], "on HSE06": ["Our DFT code then relaxed the perfect cell and seven of the defect's structures in HSE06, on the same lattice. The perfect cell's atoms moved by up to 0.01 Å, which gained 0.01 eV, and the defect's structures were given the same moves beforehand. The valence-band top and the gap of 6.46 eV are HSE06's by our DFT code for the crystal's own cell, whose atoms were relaxed likewise, but on a k-mesh and with its symmetry kept. That widened the gap by 0.01 eV.", "The study in r²SCAN has these doubts. At a charge of −2 the larger supercell gave no usable energy for its lowest state, so that charge's energy and levels aren't settled. Whether a charge more negative than −1 is stable isn't known, since that turns on an energy that this method can't give. The hybrid started only from its structures, so a level beside a charge of −2 isn't settled here either.", "At each structure's end our DFT code searched for a lower electronic state, with the net spin free. The atoms were held in that search, so it can miss a state that is lower only once they have moved. For the states that count it found none more than 0.03 eV lower.", "With r²SCAN, VASP also relaxed the states that are stable or nearly so in a larger supercell, of 252 atoms whose images lie 14.5 Å apart, and corrected them likewise. That changed their energies by +0.04 eV at +2, −0.01 eV at +1, 0.00 eV at 0 and +0.02 eV at −1. One more state was run in that cell, but at a charge of −2, not every run there finished and came to rest, so its energy is less sure. HSE06 wasn't run in that cell, and its energies at those charges are given the same changes. Any other charge takes the change of the nearest one that was repeated.", "As the Fermi level rises through the gap, the defect's charge seems to go from +2 to +1, then 0, then −1, then −2. (+2/+1) lies 1.60 eV above the valence-band top and 4.86 eV below the conduction-band bottom. (+1/0) lies 2.91 eV above the valence-band top and 3.54 eV below the conduction-band bottom. (0/−1) lies 4.22 eV above the valence-band top and 2.24 eV below the conduction-band bottom. (−1/−2) isn't settled, and came out 6.04 eV above the valence-band top and 0.42 eV below the conduction-band bottom.", "Counting from the valence-band top, the study from r²SCAN's energies, in HSE06's gap of 6.45 eV on r²SCAN's structure, has (+2/+1) at 1.97 eV; (+1/0) at 3.14 eV; (0/−1) at 4.38 eV; (−1/−2) at 6.13 eV. Not all of that study's levels are settled.", "At a charge of +2, it has 8 O at 1.97 to 2.14 Å, where Zr had 8 O at 2.14 to 2.27 Å. At a charge of +1, with one unpaired electron and 80% of the atoms' spin on one Mo, it has 8 O at 2.06 to 2.14 Å, where Zr had 8 O at 2.14 to 2.27 Å. At a charge of 0, with two unpaired electrons and 83% of the atoms' spin on one Mo, it has 7 O at 2.04 to 2.19 Å, where Zr had 8 O at 2.14 to 2.27 Å (of which 1 O is now 2.74 Å away). At a charge of −1, with three unpaired electrons and 83% of the atoms' spin on one Mo, it has 6 O at 2.10 to 2.22 Å, where Zr had 8 O at 2.14 to 2.27 Å (of which 2 O are now 2.75 Å away), and lies 0.3 Å off the site. At a charge of −2, with four unpaired electrons and 82% of the atoms' spin on one Mo, it has 8 O at 2.19 to 2.56 Å, where Zr had 8 O at 2.14 to 2.27 Å.", "The defect's own relaxation in HSE06 gained 0.02 eV at +2, 0.01 eV at +1, 0.01 eV at 0, 0.01 eV at −1 and 0.02 eV at −2.", "At a charge of +1 the defect can capture an electron from the conduction-band bottom, which frees 3.54 eV. The atoms then move, by 3.1 amu^½ Å in mass-weighted distance, and give 1.62 eV to phonons, so the emission peaks at 1.92 eV. Of that relaxation, 0.34 eV is the correction for the cell's size, mostly for the ions' polarisation beyond it. The motion and its forces are only those within the cell. By the forces that set off that motion, the phonons' mean energy is 64 meV, and so the Huang–Rhys factor is 25. That makes the band 0.76 eV wide at half its height in the cold, and 0.83 eV at 300 K. The two states' parabolas cross 0.57 eV up, which is the classical barrier to capture without light. Any error in HSE06's gap passes into these energies. Stiff modes rule the phonons' mean energy, so the Huang–Rhys factor is a lower bound. This isn't the light of a transition within Mo's own d or f shells, which wasn't calculated. This hybrid's light, as it's calculated here, wasn't checked against measurement.", "Where Mo has a partly filled d or f shell, its levels are less sure, since its starting structures and spins come from semilocal functionals, and a hybrid too can misplace such a shell. The search stops at a charge of −2, though the defect may have room for more electrons. So a level may be missing where the Fermi level is high.", "HSE06 often makes so wide a gap too narrow, by a few tenths of an eV or, in the widest, by over 2 eV, so levels may lie further from one edge or both than is given, and one just inside the true gap may be missed."], "on DD-RSH-CAM": ["Our DFT code then relaxed the perfect cell and seven of the defect's structures in DD-RSH-CAM, on the same lattice. The perfect cell's atoms moved by up to 0.01 Å, which gained 0.12 eV, and the defect's structures were given the same moves beforehand. The valence-band top and the gap of 8.00 eV are DD-RSH-CAM's by our DFT code for the crystal's own cell, whose atoms were relaxed likewise, but on a k-mesh and with its symmetry kept. That narrowed the gap by 0.01 eV. DD-RSH-CAM's share of exact exchange falls from 100% at short range to 26% at long range, which is the inverse of the crystal's electronic permittivity, and is half way between at 0.3 Å. Where a band edge is made of d levels whose shell isn't full, DD-RSH-CAM's gap can be far too wide: by 1 to 3 eV in the monoxides from MnO to NiO (Liu et al., 2020, J. Phys.: Condens. Matter 32, 015502). In our tests it is 0.7 eV too wide in TiO₂, whose shell is empty, and in LiCoO₂, whose cobalt has no moment, it is 6.5 eV where HSE06 gives 4.2.", "The study in r²SCAN has these doubts. At a charge of −2 the larger supercell gave no usable energy for its lowest state, so that charge's energy and levels aren't settled. Whether a charge more negative than −1 is stable isn't known, since that turns on an energy that this method can't give. The hybrid started only from its structures, so a level beside a charge of −2 isn't settled here either.", "At each structure's end our DFT code searched for a lower electronic state, with the net spin free. The atoms were held in that search, so it can miss a state that is lower only once they have moved. For the states that count it found none more than 0.03 eV lower.", "With r²SCAN, VASP also relaxed the states that are stable or nearly so in a larger supercell, of 252 atoms whose images lie 14.5 Å apart, and corrected them likewise. That changed their energies by +0.04 eV at +2, −0.01 eV at +1, 0.00 eV at 0 and +0.02 eV at −1. One more state was run in that cell, but at a charge of −2, not every run there finished and came to rest, so its energy is less sure. DD-RSH-CAM wasn't run in that cell, and its energies at those charges are given the same changes. Any other charge takes the change of the nearest one that was repeated.", "As the Fermi level rises through the gap, the defect's charge seems to go from +2 to +1, then 0, then −1, then −2. (+2/+1) lies 2.11 eV above the valence-band top and 5.88 eV below the conduction-band bottom. (+1/0) lies 3.47 eV above the valence-band top and 4.53 eV below the conduction-band bottom. (0/−1) lies 4.85 eV above the valence-band top and 3.15 eV below the conduction-band bottom. (−1/−2) isn't settled, and came out 6.95 eV above the valence-band top and 1.05 eV below the conduction-band bottom.", "Counting from the valence-band top, the study from r²SCAN's energies, in HSE06's gap of 6.4 eV, has (+2/+1) at 1.97 eV; (+1/0) at 3.14 eV; (0/−1) at 4.38 eV; (−1/−2) at 6.13 eV. That puts (+2/+1) 4.48 eV, (+1/0) 3.31 eV, (0/−1) 2.06 eV and (−1/−2) 0.32 eV below HSE06's conduction-band bottom. Not all of that study's levels are settled.", "At a charge of +2, it has 8 O at 1.98 to 2.14 Å, where Zr had 8 O at 2.15 to 2.26 Å. At a charge of +1, with one unpaired electron and 81% of the atoms' spin on one Mo, it has 8 O at 2.07 to 2.13 Å, where Zr had 8 O at 2.15 to 2.26 Å. At a charge of 0, with two unpaired electrons and 85% of the atoms' spin on one Mo, it has 7 O at 2.04 to 2.18 Å, where Zr had 8 O at 2.15 to 2.26 Å (of which 1 O is now 2.74 Å away). At a charge of −1, with three unpaired electrons and 84% of the atoms' spin on one Mo, it has 6 O at 2.09 to 2.25 Å, where Zr had 8 O at 2.15 to 2.26 Å (of which 2 O are now 2.76 Å away), and lies 0.3 Å off the site. At a charge of −2, with four unpaired electrons and 84% of the atoms' spin on one Mo, it has 8 O at 2.20 to 2.55 Å, where Zr had 8 O at 2.15 to 2.26 Å.", "The defect's own relaxation in DD-RSH-CAM gained 0.06 eV at +2, 0.02 eV at +1, 0.02 eV at 0, 0.02 eV at −1 and 0.05 eV at −2.", "At a charge of +1 the defect can capture an electron from the conduction-band bottom, which frees 4.53 eV. The atoms then move, by 3.0 amu^½ Å in mass-weighted distance, and give 1.77 eV to phonons, so the emission peaks at 2.76 eV. Of that relaxation, 0.35 eV is the correction for the cell's size, mostly for the ions' polarisation beyond it. The motion and its forces are only those within the cell. By the forces that set off that motion, the phonons' mean energy is 67 meV, and so the Huang–Rhys factor is 26. That makes the band 0.81 eV wide at half its height in the cold, and 0.87 eV at 300 K. The two states' parabolas cross 1.1 eV up, which is the classical barrier to capture without light. Any error in DD-RSH-CAM's gap passes into these energies. Stiff modes rule the phonons' mean energy, so the Huang–Rhys factor is a lower bound. This isn't the light of a transition within Mo's own d or f shells, which wasn't calculated. This hybrid's light, as it's calculated here, wasn't checked against measurement.", "Where Mo has a partly filled d or f shell, its levels are less sure, since its starting structures and spins come from semilocal functionals, and a hybrid too can misplace such a shell. The search stops at a charge of −2, though the defect may have room for more electrons. So a level may be missing where the Fermi level is high."]}, "run_times": ["HSE06 single point, with a search for lower states, in our DFT code, 2 runs (96 atoms): 385 to 2,015 s each on 8 vCPUs (AMD EPYC).", "HSE06 relaxation, with a search for lower states, in our DFT code, 9 runs (96 atoms): 219 to 2,984 s each on 8 vCPUs (AMD EPYC, Intel Xeon).", "HSE06 band edges of the host in our DFT code (12 atoms): 14 s on 16 vCPUs (AMD EPYC).", "HSE06 relaxation of the host's own cell in our DFT code (12 atoms): 37 s on 8 vCPUs (Intel Xeon).", "HSE06 band edges of the host in our DFT code (12 atoms): 145 s on 8 vCPUs (Intel Xeon).", "DD-RSH-CAM single point, with a search for lower states, in our DFT code, 2 runs (96 atoms): 680 to 1,714 s each on 8 vCPUs (AMD EPYC).", "DD-RSH-CAM relaxation, with a search for lower states, in our DFT code, 8 runs (96 atoms): 500 to 3,910 s each on 8 vCPUs (AMD EPYC, Intel Xeon).", "DD-RSH-CAM band edges of the host in our DFT code (12 atoms): 18 s on 16 vCPUs (AMD EPYC).", "DD-RSH-CAM relaxation of the host's own cell in our DFT code (12 atoms): 68 s on 8 vCPUs (AMD EPYC).", "DD-RSH-CAM band edges of the host in our DFT code (12 atoms): 216 s on 8 vCPUs (Intel Xeon).", "HSE06 single point of a reference in our DFT code, 2 runs (1 to 2 atoms): 21 to 41 s each on 8 vCPUs (AMD EPYC).", "r²SCAN single point, with a search for lower states, in our DFT code, 6 runs (96 atoms): 43 to 100 s each on 8 vCPUs (AMD EPYC).", "r²SCAN single point of a reference in our DFT code, 2 runs (1 to 2 atoms): 4 to 8 s each on 8 vCPUs (AMD EPYC).", "G₀W₀ of the host in our DFT code (12 atoms): 8 s on 16 vCPUs (AMD EPYC).", "G₀W₀ of a doped supercell in our DFT code (96 atoms): 130 s on 16 vCPUs (Intel Xeon)."]}